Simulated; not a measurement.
{"series": "The residual resistivity of amorphous Ti–Si–N with Ti:Si about 2:3", "what_changes": "the share of N", "about": "These values are gathered from the members' own records, and the series may have further members that aren't given here. A pair of members is compared in the methods that have both. The methods disagree on it if two put it in opposite orders, each by more than any stated margin, and it's otherwise too close to tell if one is within that margin. Signs are counted likewise. A percentage is null where the mean size is within the margin. Agreement between methods doesn't show that they're right.", "quantities": [{"quantity": "the residual resistivity, in µΩ·cm", "methods_and_checks": ["The Kubo–Greenwood formula on plane-wave DFT in VASP, with our own extrapolation from an added scattering rate η to none, in three glasses of about 140 atoms that a learned potential quenched, with their atoms at rest after relaxations by a learned potential and then PBEsol. The cells' scatter leaves a value unsure by several per cent or more, in all the methods alike, so close members' order is unsure. We haven't tested the size of the glass's cell, or the speed of its quench. This method missed its lab check on glasses. r²SCAN (or PBEsol, for one with moments) was off by a factor of 1.5 on average, where our limit for passing is 1.35, against the measured resistivities of 14 amorphous alloys of transition metals with Si, Al or N. It was too low for 12 of them, and sevenfold too low for the richest in Si. It also put two of Ti with Si in the wrong order, among three pairs that differ only in composition. All were of two elements, only one had N, and none had Cu, Ru, Rh, Ir, B, C, O or two transition metals."], "members": [{"member": "10.0 at.% N", "note": "In our lab check, glasses with 65% of Si or more came out too low, by up to sevenfold. Its Si atoms have on average 0.1 N within 2.2 Å. So fast a quench keeps much of the melt's chemical order, and a real film may have more such bonds, and another resistivity.", "r²SCAN": 184.0, "PBEsol": 178.0, "LDA": 179.0}, {"member": "25.0 at.% N", "note": "In our lab check, glasses with 65% of Si or more came out too low, by up to sevenfold. Its Si atoms have on average 0.5 N within 2.2 Å. So fast a quench keeps much of the melt's chemical order, and a real film may have more such bonds, and another resistivity.", "r²SCAN": 225.0, "PBEsol": 209.0, "LDA": 209.0}], "agreement": {"margin": 10.0, "all methods": {"on_each_member's_sign": {"agree": 2, "disagree": 0}, "on_each_pair's_order": {"agree": 1, "disagree": 0}}, "PBEsol against r²SCAN": {"on_each_member's_sign": {"agree": 2, "disagree": 0}, "on_each_pair's_order": {"agree": 1, "disagree": 0}, "mean_difference": -11.0, "mean_absolute_difference_as_percent_of_the_mean_size": 5.4, "mean_absolute_difference_in_changes_between_members_as_percent_of_their_mean_size": 24.4}, "LDA against r²SCAN": {"on_each_member's_sign": {"agree": 2, "disagree": 0}, "on_each_pair's_order": {"agree": 1, "disagree": 0}, "mean_difference": -10.5, "mean_absolute_difference_as_percent_of_the_mean_size": 5.1, "mean_absolute_difference_in_changes_between_members_as_percent_of_their_mean_size": 26.8}}}]}